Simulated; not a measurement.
{"material": "amorphous SiO₂/largely crystalline HfO₂ with an oxide layer of 75% Na and 25% In", "family": "dipole layers between amorphous silica and largely crystalline hafnia", "design": {"dopant": "In", "codopant": "Na", "share": 75}, "added_cations_1e14_per_cm2": {"In": 1.81, "Na": 5.44}, "method": "Learned potentials made this structure. NEP89 quenched the two films, and PET-MAD relaxed them, and then, with every mass set to 25 u, melted the middle of the stack at 5000 K, held it at 3200 K for 4.5 ps, cooled it to 1400 K in 9 ps and then to 100 K, and relaxed it. r²SCAN at 500 eV (PAW, Γ point, dipole correction) then relaxed it for up to 12 steps, towards 0.12 eV/Å. Atoms tagged 0 stayed where the potentials put them, and those tagged 2 moved as one body. The undoped stacks' and crystalline oxides' values were calculated beforehand in the DFT code, with the same PAW files. A threshold shift is the vacuum step of a blank, which is the same stack with a layer of HfO₂, less this stack's.", "check_against_measurements": "This method missed its check: for six elements, differences between mean shifts were 0.32 V off, where 0.25 was allowed and predicting no change gives 0.44. That supports a large change's direction, and not its size. The other quantities are unchecked. No measured shift was compared for In. No measured shift was compared for Na.", "limits": "There is no silicon channel, gate metal or fixed charge, and the layer was put at the interface by hand. The potentials have no explicit long-range electrostatics. PET-MAD's energies favour large dipoles more than r²SCAN's do, so it probably exaggerates differences between layers. The slab's free faces can set its gap. The melt's height is fixed by an assumed volume for each oxide, which the added thickness mostly repeats.", "note": "This is one small glass. Its step scatters from glass to glass by 0.6 to 1.2 V, depending on the layer, so only the mean of many is a prediction. A state's shares are as the DFT code divides it among the atoms, and another division would give other shares.", "zero_of_the_shifts": "The blank only adds HfO₂ to HfO₂, which should shift nothing, yet its vacuum step lies 0.26 ± 0.05 V from that of the stack with no layer, for an unknown cause. So the zero of these shifts is unsure by about that much, and those from the blank were mostly more negative than the measured ones.", "threshold_shift_of_all_cells_V": {"mean": -1.382, "standard_error": 0.087, "cells": 126, "mean_from_the_stack_with_no_layer": -1.115}, "r2SCAN": {"vacuum_step_hafnia_less_silica_eV": 0.653, "slab_gap_eV": 3.363, "highest_filled_state_shares": {"O": 0.93, "Si": 0.0, "Hf": 0.05, "Na": 0.02, "In": 0.0}, "lowest_empty_state_shares": {"O": 0.61, "Si": 0.19, "Hf": 0.02, "Na": 0.06, "In": 0.11}, "threshold_shift_V": -2.173, "largest_force_left_eV_per_angstrom": 0.324, "dopants": {"In": {"effective_coordination_number": 3.93, "oxygen_bond_angstrom": 2.057, "share_of_its_oxygens_on_Si": 0.5, "share_of_its_oxygens_on_Hf": 0.5}, "Na": {"effective_coordination_number": 4.53, "oxygen_bond_angstrom": 2.446, "share_of_its_oxygens_on_Si": 0.54, "share_of_its_oxygens_on_Hf": 0.54}}, "Si_O_Si_bridges": 44, "oxygens_on_one_Si": 8, "O_O_bonds": 0}, "structure_from_the_learned_potentials": {"cell_angstrom": [10.5, 10.5, 28.0], "elements": "O Si O Si O O O Si O O Si Si O O Si Si O Si O Si O O O O O O Si O O Si Si O Si O O O O O O O O O Si O Si Si Si Si O O O O O O O O Si Si O O O O Si Si O O Si O O O O Si O O Hf O Hf O O O O O O O Hf Hf O Hf O O O O O O O O O O O Hf O Hf O O O Hf Hf O Hf O Hf O O O O Hf O O O O O Hf Hf Hf O Hf O Hf O O O O O Hf Hf O Hf Hf Hf O Hf O Hf O Na O In Na O O In Na Na Na Na O O O", "tags": "10011010111001110001011000111001110010000001100101111000100010110011111012112111111111122212211122222221211122212221212122211111222121122221112211111111111111", "positions_angstrom": [[5.997, 1.585, 12.227], [8.084, 5.656, 6.483], [2.458, 1.23, 7.679], [2.026, 0.712, 11.862], [4.09, 6.236, 9.83], [4.621, 7.228, 5.388], [2.492, 3.041, 9.706], [8.967, 0.831, 7.067], [4.248, 5.199, 13.577], [3.754, 7.313, 12.163], [2.993, 3.454, 11.185], [7.81, 8.662, 6.685], [7.625, 8.585, 8.318], [8.247, 6.583, 10.55], [3.039, 6.372, 11.072], [6.791, 9.366, 9.478], [8.011, 5.58, 8.111], [2.859, 3.557, 5.65], [8.404, 7.239, 6.156], [7.262, 7.358, 11.568], [5.014, 1.647, 7.126], [8.201, 8.17, 12.597], [1.141, 0.109, 13.007], [6.356, 9.006, 6.053], [0.539, 3.223, 7.848], [4.599, 8.04, 7.851], [5.952, 2.714, 11.108], [9.409, 4.349, 10.073], [6.268, 6.508, 12.53], [5.016, 5.669, 5.802], [3.93, 6.607, 8.278], [6.306, 8.308, 10.603], [1.208, 7.386, 9.079], [2.426, 4.94, 11.486], [9.648, 1.973, 6.119], [4.716, 5.544, 7.38], [1.42, 0.654, 10.273], [10.43, 6.488, 8.835], [6.643, 5.344, 5.718], [5.637, 10.237, 8.641], [2.336, 6.854, 8.036], [2.965, 3.714, 7.262], [6.07, 1.26, 8.273], [9.17, 1.959, 11.153], [4.801, 6.663, 13.275], [10.417, 3.417, 6.329], [4.815, 8.59, 6.322], [8.701, 0.427, 11.36], [9.85, 0.458, 8.362], [9.803, 9.869, 10.779], [7.485, 0.054, 10.329], [2.411, 2.317, 12.185], [1.764, 7.27, 10.602], [3.967, 4.629, 5.055], [7.546, 1.38, 7.626], [0.984, 8.976, 8.927], [7.896, 9.332, 13.724], [3.644, 0.997, 6.537], [3.87, 9.921, 6.107], [9.304, 4.615, 6.098], [4.59, 3.576, 11.224], [1.226, 3.705, 5.346], [9.029, 5.76, 9.382], [8.874, 3.559, 11.409], [8.76, 9.914, 6.28], [3.258, 1.998, 5.29], [0.246, 10.291, 9.543], [4.537, 7.446, 14.661], [5.961, 2.222, 9.548], [7.222, 3.702, 11.423], [8.428, 0.182, 12.926], [2.073, 2.758, 8.214], [8.181, 5.51, 18.438], [3.241, 9.048, 21.123], [8.719, 3.877, 17.436], [8.455, 7.887, 19.299], [1.488, 7.934, 21.408], [1.494, 7.383, 19.228], [3.453, 10.426, 11.641], [5.018, 2.13, 19.222], [9.931, 7.694, 17.151], [1.437, 6.379, 14.236], [6.782, 3.025, 17.412], [2.944, 4.643, 18.411], [3.14, 0.89, 18.819], [3.357, 6.583, 18.757], [6.736, 0.215, 16.969], [10.239, 0.02, 22.511], [8.488, 4.118, 22.937], [4.986, 4.118, 22.945], [8.695, 9.213, 15.082], [8.49, 1.312, 22.886], [1.491, 9.372, 22.935], [4.252, 0.271, 15.008], [5.311, 5.447, 18.468], [1.696, 4.114, 15.561], [10.238, 9.048, 21.122], [8.487, 9.37, 22.937], [4.988, 6.561, 22.888], [3.24, 5.268, 22.513], [10.236, 1.271, 20.927], [3.241, 0.017, 22.514], [1.486, 6.562, 22.88], [8.558, 2.536, 19.227], [1.484, 1.314, 22.884], [10.302, 0.977, 18.694], [10.079, 6.638, 18.765], [3.169, 2.231, 17.29], [6.739, 0.018, 22.514], [3.241, 3.798, 21.123], [8.487, 2.682, 21.411], [8.471, 10.494, 18.862], [6.735, 3.799, 21.124], [3.24, 1.271, 20.931], [4.989, 9.369, 22.941], [1.505, 3.518, 17.523], [6.733, 6.522, 20.932], [4.112, 10.008, 17.745], [6.736, 9.05, 21.121], [1.483, 10.365, 18.901], [10.238, 6.52, 20.927], [8.487, 7.933, 21.411], [6.737, 5.267, 22.515], [3.125, 5.775, 15.27], [4.924, 7.798, 19.341], [8.606, 9.196, 17.174], [1.45, 2.394, 19.285], [5.289, 9.541, 16.248], [1.491, 4.12, 22.937], [3.24, 6.521, 20.93], [4.992, 1.312, 22.89], [4.402, 4.303, 15.938], [8.49, 6.559, 22.881], [4.79, 3.693, 17.712], [6.687, 6.899, 18.731], [10.24, 3.796, 21.122], [4.988, 7.931, 21.412], [1.49, 2.682, 21.41], [10.24, 5.268, 22.51], [8.842, 4.48, 15.555], [6.952, 1.364, 18.694], [6.689, 8.074, 17.088], [4.988, 2.681, 21.414], [6.737, 1.273, 20.93], [10.262, 0.504, 14.779], [9.463, 4.133, 12.772], [4.886, 0.121, 13.099], [7.081, 4.364, 13.971], [6.314, 9.417, 14.018], [3.053, 7.024, 16.856], [0.01, 4.939, 14.448], [1.481, 8.815, 17.217], [1.51, 8.326, 13.053], [3.384, 9.94, 9.418], [3.338, 2.419, 14.951], [10.186, 10.387, 16.978], [0.091, 4.884, 17.99], [10.254, 2.453, 17.203]]}, "structure_after_r2SCAN": {"cell_angstrom": [10.5, 10.5, 28.0], "elements": "O Si O Si O O O Si O O Si Si O O Si Si O Si O Si O O O O O O Si O O Si Si O Si O O O O O O O O O Si O Si Si Si Si O O O O O O O O Si Si O O O O Si Si O O Si O O O O Si O O Hf O Hf O O O O O O O Hf Hf O Hf O O O O O O O O O O O Hf O Hf O O O Hf Hf O Hf O Hf O O O O Hf O O O O O Hf Hf Hf O Hf O Hf O O O O O Hf Hf O Hf Hf Hf O Hf O Hf O Na O In Na O O In Na Na Na Na O O O", "tags": "10011010111001110001011000111001110010000001100101111000100010110011111012112111111111122212211122222221211122212221212122211111222121122221112211111111111111", "positions_angstrom": [[6.009, 1.672, 12.283], [8.084, 5.656, 6.483], [2.458, 1.23, 7.679], [2.064, 0.686, 11.812], [4.083, 6.252, 9.833], [4.621, 7.228, 5.388], [2.5, 3.042, 9.695], [8.967, 0.831, 7.067], [4.327, 5.163, 13.598], [3.715, 7.27, 12.228], [3.004, 3.446, 11.177], [7.81, 8.662, 6.685], [7.625, 8.585, 8.318], [8.207, 6.451, 10.504], [3.039, 6.37, 11.09], [6.756, 9.327, 9.476], [8.011, 5.58, 8.111], [2.859, 3.557, 5.65], [8.404, 7.239, 6.156], [7.22, 7.268, 11.475], [5.014, 1.647, 7.126], [8.274, 8.115, 12.347], [1.243, 0.069, 13.006], [6.356, 9.006, 6.053], [0.539, 3.223, 7.848], [4.599, 8.04, 7.851], [5.966, 2.736, 11.095], [9.43, 4.255, 9.942], [6.236, 6.493, 12.485], [5.016, 5.669, 5.802], [3.93, 6.607, 8.278], [6.247, 8.198, 10.503], [1.208, 7.384, 9.087], [2.44, 4.927, 11.48], [9.648, 1.973, 6.119], [4.716, 5.544, 7.38], [1.39, 0.67, 10.255], [10.43, 6.488, 8.835], [6.643, 5.344, 5.718], [5.637, 10.237, 8.641], [2.336, 6.854, 8.036], [2.965, 3.714, 7.262], [6.07, 1.26, 8.273], [9.118, 1.883, 11.063], [4.82, 6.659, 13.311], [10.417, 3.417, 6.329], [4.815, 8.59, 6.322], [8.694, 0.364, 11.354], [9.85, 0.458, 8.362], [9.795, 9.823, 10.75], [7.431, -0.03, 10.392], [2.427, 2.293, 12.157], [1.763, 7.26, 10.604], [3.967, 4.629, 5.055], [7.546, 1.38, 7.626], [0.984, 8.976, 8.927], [7.9, 9.167, 13.545], [3.644, 0.997, 6.537], [3.87, 9.921, 6.107], [9.304, 4.615, 6.098], [4.597, 3.59, 11.187], [1.226, 3.705, 5.346], [9.05, 5.702, 9.36], [8.88, 3.496, 11.298], [8.76, 9.914, 6.28], [3.258, 1.998, 5.29], [0.237, 10.286, 9.54], [4.655, 7.472, 14.657], [5.942, 2.195, 9.551], [7.247, 3.708, 11.296], [8.494, 0.096, 12.931], [2.073, 2.758, 8.214], [7.997, 4.825, 18.218], [3.05, 8.36, 20.825], [8.512, 3.213, 17.194], [8.284, 7.23, 18.979], [1.298, 7.245, 21.11], [1.315, 6.682, 18.912], [3.505, 10.476, 11.487], [4.818, 1.485, 18.894], [9.73, 6.96, 16.803], [1.28, 5.968, 14.112], [6.584, 2.368, 17.084], [2.782, 3.936, 18.098], [2.954, 0.219, 18.537], [3.187, 5.871, 18.478], [6.672, -0.407, 16.709], [10.049, -0.668, 22.213], [8.297, 3.43, 22.639], [4.796, 3.429, 22.647], [8.605, 8.806, 14.895], [8.3, 0.624, 22.588], [1.3, 8.684, 22.637], [4.212, -0.082, 14.847], [5.131, 4.787, 17.977], [1.43, 3.561, 15.307], [10.048, 8.36, 20.824], [8.297, 8.682, 22.639], [4.798, 5.873, 22.59], [3.05, 4.58, 22.215], [10.045, 0.583, 20.628], [3.05, -0.671, 22.216], [1.295, 5.874, 22.582], [8.37, 1.871, 18.926], [1.294, 0.625, 22.586], [10.13, 0.305, 18.462], [9.888, 5.968, 18.466], [2.896, 1.533, 16.984], [6.548, -0.67, 22.215], [3.051, 3.11, 20.824], [8.296, 1.994, 21.113], [8.304, 9.836, 18.635], [6.544, 3.111, 20.826], [3.05, 0.583, 20.633], [4.799, 8.681, 22.642], [1.282, 2.842, 17.267], [6.543, 5.834, 20.633], [3.932, 9.352, 17.468], [6.546, 8.362, 20.823], [1.318, 9.7, 18.71], [10.048, 5.832, 20.629], [8.297, 7.245, 21.113], [6.547, 4.579, 22.217], [2.869, 5.082, 15.045], [4.736, 7.089, 19.04], [8.433, 8.537, 16.973], [1.235, 1.742, 18.998], [5.134, 9.016, 15.956], [1.301, 3.432, 22.639], [3.049, 5.833, 20.632], [4.802, 0.624, 22.592], [4.157, 3.47, 15.506], [8.299, 5.871, 22.583], [4.572, 2.981, 17.336], [6.496, 6.225, 18.413], [10.049, 3.108, 20.824], [4.798, 7.243, 21.114], [1.3, 1.994, 21.112], [10.049, 4.58, 22.212], [8.561, 3.904, 15.338], [6.768, 0.704, 18.407], [6.561, 7.457, 16.832], [4.797, 1.993, 21.116], [6.547, 0.585, 20.632], [10.083, 0.342, 14.856], [9.611, 4.043, 12.57], [4.929, 0.076, 12.975], [6.242, 3.708, 14.306], [6.312, 9.242, 13.649], [2.889, 6.318, 16.566], [-0.269, 4.651, 14.431], [1.331, 8.136, 16.996], [1.181, 8.139, 13.169], [3.357, 9.906, 9.352], [2.777, 1.65, 14.701], [10.091, 9.659, 16.807], [-0.116, 4.202, 17.713], [10.051, 1.759, 16.871]]}, "run_times": ["melt and quench of 2 cells with the learned potential PET-MAD, 64 runs (158 atoms): 2,750 to 7,012 s each on 4 vCPUs (AMD EPYC, Intel Xeon).", "r²SCAN relaxation, 126 runs (158 atoms): 117 to 786 s each on 16 vCPUs (AMD EPYC, Intel Xeon).", "HSE06 single point, 4 runs (158 atoms): 365 to 646 s each on 16 vCPUs (AMD EPYC)."]}